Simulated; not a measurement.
{"title": "Electromigration barriers: the Ru adatom on Ru(0001)", "crystal": {"formula": "Ru", "structure": "hcp", "space group": "P6_3/mmc (194)", "r²SCAN conventional cell's edges in Å, and its angles": [2.704, 2.704, 4.262, 90.0, 90.0, 120.0]}, "face": "An ideal cut, bare and relaxed, with no search for a reconstruction. Of the 3 densest lattice planes that were compared, this has the lowest r²SCAN surface energy, as the mean of a cut's two sides.", "method": "Plane-wave PAW DFT, in a periodic slab of 80 atoms, 8.5 Å thick, with its lowest layers held, about 15 Å of vacuum and a dipole correction, at the perfect crystal's lattice at 0 K, with no spin–orbit coupling or zero-point energy. The learned potential PET-MAD proposed the starting structures, and gives none of the values. Structures and vibrations are r²SCAN's, without spin, with 0.25 eV of Gaussian smearing and k-points about 0.19 Å⁻¹ apart. Energies are single points on an interpolated mesh that is twice as fine, extrapolated from 0.15 eV of smearing to none, each with a search for lower electronic and magnetic states at 0.34 Å⁻¹. PBEsol and RPBE take those structures, scaled to their own volumes of the crystal. The smooth cutoff's middle is 450 eV in r²SCAN and 360 eV in the others.", "lab_check": "This method missed its lab check. The main method differed from 11 measured barriers of a metal's own adatom, on faces of Al, Cu, Ir, Rh and W, by 22% on average (9 too high), and gave no value for 1 more. Our limit for passing is 20%. Vacancies, formation energies and compounds' faces are unchecked.", "our_tests": "In r²SCAN, on pure metals, larger slabs moved 47 defects' easiest barriers on average by 5% of their mean size (0.29 eV at most, and 8 by over 10%), their formation energies by 10% (0.22 eV, and 22), and 39 activation energies by 4% (0.28 eV, and 7). Denser k-points moved barriers and activation energies by under 1% on average, and δD's prefactor by up to twofold. Compounds' faces weren't tested so. A search can miss a lower form or route. ", "about": "As this defect travels it carries 1 Ru atom with it. A migration barrier is the highest saddle of the lowest route found on which the defect advances without end, over the lowest form that has the same atoms, which needn't lie on that route. How much it carries depends on its number too, so the activation energy adds its formation energy, with atoms taken from or given to the bulk. δD is its number per area in equilibrium, with its vibrations' entropy, times its diffusion coefficient and an atom's volume, on a terrace with no steps or thermal expansion. Neither δD nor the activation energy is given where it forms for under 0.15 eV in this slab, since a face with so cheap a defect wouldn't stay as it was cut. Rates are from classical harmonic transition-state theory, with the forms in equilibrium with each other, and are poor for barriers under about 0.15 eV. All methods use r²SCAN's vibrations of all the free atoms, in which any mode under 0.8 THz counts as that, but for a saddle's unstable one. Diffusion is that of a walk on the listed hops. A hop with no prefactor of its own takes that of r²SCAN's limiting one, and a form with no vibrations of its own takes the entropy of r²SCAN's lowest. The walk's count of parallel paths can be threefold off. The temperatures stand for a working chip, an accelerated test and the hottest step in making its wiring, at zero pressure. The current's force isn't calculated here. Lengths are in Å, volumes in Å³, charges in e and moments in μB. Directions have three indices. Bader charges are rough, and are left out where the program found their basins unstable.", "search": {"about": "The potential tried the extra atom's hops, alone and in exchange with a neighbour. The defect could have at most two further misplaced atoms or empty sites, within about 5 Å, and no deeper than 1.6 Å. It sought no saddle over 7 eV. r²SCAN screened the likely hops by single points, and refined the lowest routes by climbing-image elastic bands.", "on the potential": {"forms": 2, "elastic bands": 25}, "in r²SCAN": {"single points": 3, "relaxations": 2, "elastic bands": 1}}, "formation energy of its lowest form, eV": {"r²SCAN": 1.32, "PBEsol": 1.5, "RPBE": 1.19, "spread": "0.32 eV, or 24% of their mean size"}, "supercell": [[10.8169, 0.0, 0.0], [5.4085, 9.3677, 0.0], [0.0, 0.0, 24.0]], "top layers of the clean face, in r²SCAN": {"Ru": {"mean Bader charge": -0.06}}, "forms, with energies over each method's lowest": [{"form": 1, "energy, eV": {"r²SCAN": 0.0, "PBEsol": 0.0, "RPBE": 0.0}, "in r²SCAN": {"parts": [{"part": "Ru adatom", "height over the top": 1.7, "straight beneath": "Ru, 3.7 down", "neighbours": {"Ru": "3 at 2.37"}, "Bader charge": -0.07}], "structure": {"elements, in order": "Ru81", "positions": [[2.7042, 1.5613, 6.5], [1.3521, 0.7806, 8.631], [4.0563, 3.9032, 6.5], [2.7042, 3.1226, 8.631], [5.4085, 6.2451, 6.5], [4.0563, 5.4645, 8.631], [6.7606, 8.5871, 6.5], [5.4085, 7.8064, 8.631], [5.4085, 1.5613, 6.5], [4.0563, 0.7806, 8.631], [6.7606, 3.9032, 6.5], [5.4085, 3.1226, 8.631], [8.1127, 6.2451, 6.5], [6.7606, 5.4645, 8.631], [9.4648, 8.5871, 6.5], [8.1127, 7.8064, 8.631], [8.1127, 1.5613, 6.5], [6.7606, 0.7806, 8.631], [9.4648, 3.9032, 6.5], [8.1127, 3.1226, 8.631], [10.8169, 6.2451, 6.5], [9.4648, 5.4645, 8.631], [12.169, 8.5871, 6.5], [10.8169, 7.8064, 8.631], [10.8169, 1.5613, 6.5], [9.4648, 0.7806, 8.631], [12.169, 3.9032, 6.5], [10.8169, 3.1226, 8.631], [13.5211, 6.2451, 6.5], [12.169, 5.4645, 8.631], [14.8732, 8.5871, 6.5], [13.5211, 7.8064, 8.631], [2.7067, 1.5627, 10.7757], [1.352, 0.7806, 12.9155], [2.8314, 1.635, 15.0209], [4.0553, 3.9033, 10.766], [2.7022, 3.1273, 12.9043], [4.0504, 3.8861, 14.9707], [5.4079, 6.246, 10.766], [4.0572, 5.4639, 12.9132], [5.4203, 6.2587, 14.9707], [6.7605, 8.5842, 10.7756], [5.4035, 7.8059, 12.9044], [6.7605, 8.4399, 15.021], [5.408, 1.5604, 10.766], [4.0594, 0.7766, 12.9044], [5.3905, 1.5649, 14.9707], [6.7605, 3.9032, 10.7605], [5.4065, 3.1215, 12.9087], [6.7603, 3.9032, 14.9542], [8.1132, 6.246, 10.766], [6.7606, 5.4667, 12.9088], [8.1008, 6.2589, 14.9707], [9.4641, 8.5875, 10.7531], [8.1176, 7.8059, 12.9044], [9.4818, 8.5769, 14.9732], [8.1131, 1.5604, 10.766], [6.7605, 0.7818, 12.9132], [8.1305, 1.5648, 14.9707], [9.4657, 3.9033, 10.766], [8.1145, 3.1216, 12.9087], [9.4706, 3.886, 14.9707], [10.8198, 6.2469, 10.76], [9.4638, 5.4639, 12.9132], [10.8103, 6.2416, 14.9669], [12.169, 8.5837, 10.76], [10.8185, 7.8055, 12.9234], [12.169, 8.5946, 14.9669], [10.8144, 1.5627, 10.7756], [9.4617, 0.7766, 12.9044], [10.6895, 1.6349, 15.0209], [12.169, 3.9025, 10.7532], [10.8189, 3.1273, 12.9043], [12.1689, 3.923, 14.973], [13.5182, 6.2468, 10.76], [12.169, 5.4664, 12.9235], [13.5276, 6.2416, 14.967], [14.8739, 8.5875, 10.7531], [13.5194, 7.8056, 12.9234], [14.856, 8.5772, 14.973], [1.3521, 0.7811, 16.6625]]}}}, {"form": 2, "energy, eV": {"r²SCAN": 0.49, "PBEsol": 0.51, "RPBE": 0.47}, "in r²SCAN": {"parts": [{"part": "Ru adatom", "height over the top": 1.66, "straight beneath": "no atom", "neighbours": {"Ru": "3 at 2.34"}}]}}], "hops, with energies likewise": [{"hop": 1, "from form": 2, "to form": 1, "moves": ["Ru goes 1.56 Å"], "saddle, eV": {"r²SCAN": 0.56, "PBEsol": 0.65, "RPBE": 0.59}, "r²SCAN Vineyard prefactor from form 1, THz": 19.0}], "directions": {"in any direction": {"the hops in one period of r²SCAN's route, each in some orientation and sense": [1, 1], "limiting hop": {"r²SCAN": 1, "PBEsol": 1, "RPBE": 1}, "migration barrier, eV": {"r²SCAN": 0.56, "PBEsol": 0.65, "RPBE": 0.59, "spread": "0.09 eV, or 15% of their mean size"}, "activation energy, with its formation, eV": {"r²SCAN": 1.88, "PBEsol": 2.15, "RPBE": 1.78, "spread": "0.37 eV, or 19% of their mean size"}, "rates": {"r²SCAN unstable mode, i THz": 2.4, "r²SCAN Vineyard prefactor from form 1, in the fixed cell, THz": 19.0, "log10 of the passages over one such saddle each way, per second, over the number of defects in the lowest form": {"100 °C": {"r²SCAN": 5.7, "PBEsol": 4.5, "RPBE": 5.3, "spread": 1.2}, "300 °C": {"r²SCAN": 8.4, "PBEsol": 7.6, "RPBE": 8.1, "spread": 0.8}, "400 °C": {"r²SCAN": 9.1, "PBEsol": 8.4, "RPBE": 8.8, "spread": 0.7}}}, "log10 of the defect's own diffusion coefficient at 300 °C, in cm²/s": {"r²SCAN": -7.1, "PBEsol": -7.9, "RPBE": -7.4}, "log10 of δD, in cm³/s": {"100 °C": {"r²SCAN": -35.5, "PBEsol": -39.2, "RPBE": -34.2, "spread": 5.0}, "300 °C": {"r²SCAN": -26.6, "PBEsol": -29.0, "RPBE": -25.8, "spread": 3.2}, "400 °C": {"r²SCAN": -24.2, "PBEsol": -26.2, "RPBE": -23.4, "spread": 2.8}}, "limiting saddle, in r²SCAN": {"moving atoms": [{"element": "Ru", "off the straight line": 0.1, "neighbours": {"Ru": "2 at 2.31, 1 at 2.66"}, "Bader charge": -0.02, "moment": 1.5}], "structure": {"elements, in order": "Ru81", "positions": [[2.7042, 1.5613, 6.5], [1.3521, 0.7806, 8.631], [4.0563, 3.9032, 6.5], [2.7042, 3.1226, 8.631], [5.4085, 6.2451, 6.5], [4.0563, 5.4645, 8.631], [6.7606, 8.5871, 6.5], [5.4085, 7.8064, 8.631], [5.4085, 1.5613, 6.5], [4.0563, 0.7806, 8.631], [6.7606, 3.9032, 6.5], [5.4085, 3.1226, 8.631], [8.1127, 6.2451, 6.5], [6.7606, 5.4645, 8.631], [9.4648, 8.5871, 6.5], [8.1127, 7.8064, 8.631], [8.1127, 1.5613, 6.5], [6.7606, 0.7806, 8.631], [9.4648, 3.9032, 6.5], [8.1127, 3.1226, 8.631], [10.8169, 6.2451, 6.5], [9.4648, 5.4645, 8.631], [12.169, 8.5871, 6.5], [10.8169, 7.8064, 8.631], [10.8169, 1.5613, 6.5], [9.4648, 0.7806, 8.631], [12.169, 3.9032, 6.5], [10.8169, 3.1226, 8.631], [13.5211, 6.2451, 6.5], [12.169, 5.4645, 8.631], [14.8732, 8.5871, 6.5], [13.5211, 7.8064, 8.631], [2.7036, 1.5633, 10.7753], [1.3521, 0.795, 12.9181], [2.8788, 1.5818, 15.0242], [4.0574, 3.9049, 10.77], [2.7061, 3.1213, 12.919], [4.0763, 3.9173, 14.9805], [5.4082, 6.249, 10.7676], [4.057, 5.4693, 12.9214], [5.4233, 6.2672, 14.9688], [6.7606, 8.5905, 10.7735], [5.4154, 7.8166, 12.9247], [6.7606, 8.5809, 15.0015], [5.4122, 1.5653, 10.7554], [4.0786, 0.7644, 12.8684], [5.3936, 1.557, 14.962], [6.7606, 3.9049, 10.7642], [5.4076, 3.121, 12.9124], [6.7606, 3.9096, 14.9608], [8.113, 6.249, 10.7675], [6.7606, 5.4689, 12.9178], [8.0978, 6.2672, 14.9688], [9.4625, 8.5769, 10.7497], [8.1057, 7.8165, 12.9247], [9.4754, 8.5948, 14.9553], [8.109, 1.5653, 10.7554], [6.7605, 0.7825, 12.9001], [8.1275, 1.557, 14.962], [9.4637, 3.9049, 10.77], [8.1135, 3.121, 12.9125], [9.4448, 3.9173, 14.9805], [10.8162, 6.2435, 10.7572], [9.4641, 5.4693, 12.9214], [10.8303, 6.217, 14.9632], [12.169, 8.5813, 10.7545], [10.8211, 7.7985, 12.9155], [12.169, 8.5964, 14.9605], [10.8176, 1.5633, 10.7753], [9.4426, 0.7644, 12.8685], [10.6421, 1.5818, 15.0243], [12.169, 3.9008, 10.7687], [10.8151, 3.1212, 12.9191], [12.1691, 3.9545, 15.0642], [13.5218, 6.2435, 10.7572], [12.169, 5.4612, 12.9011], [13.5077, 6.217, 14.9632], [14.8755, 8.5769, 10.7497], [13.517, 7.7984, 12.9154], [14.8627, 8.5948, 14.9553], [1.3521, 1.8732, 16.7275]]}}}}, "repeated in a wider and thicker slab of 150 sites, with no vibrations": {"formation energy, eV": {"r²SCAN": 1.37, "PBEsol": 1.57, "RPBE": 1.24}, "migration barrier, eV": {"in any direction": {"r²SCAN": 0.59, "PBEsol": 0.7, "RPBE": 0.63}}, "notes": ["The search found other magnetic states, lower by up to 0.12 eV in r²SCAN. Their energies are used, but their structures weren't relaxed again. r²SCAN tends to overstate metals' magnetism."]}, "for reference, copper's adatom on (111), calculated alike": {"migration barrier, eV": {"r²SCAN": 0.05, "PBEsol": 0.05, "RPBE": 0.05}, "activation energy, with its formation, eV": {"r²SCAN": 0.94, "PBEsol": 0.99, "RPBE": 0.75}}, "doubts": ["Some of these results are doubtful; see the notes after them."], "notes_on_the_results": {"doubts": ["The search found other magnetic states, lower by up to 0.11 eV in r²SCAN. Their energies are used, but their structures weren't relaxed again. r²SCAN tends to overstate metals' magnetism."]}, "run_times": ["r²SCAN relaxation of the crystal, and its stresses in each functional, in the DFT code (2 atoms): 28 s on 16 vCPUs (AMD EPYC).", "r²SCAN relaxation of the clean face in the DFT code, 2 runs (5 to 6 atoms): 6 s each on 16 vCPUs (AMD EPYC).", "r²SCAN relaxation (80 atoms): 29 s on 16 vCPUs (AMD EPYC).", "r²SCAN single point, with a search for lower electronic states, in the DFT code, 8 runs (80 to 151 atoms): 25 to 67 s each on one H200.", "PBEsol single point, with a search for lower electronic states, in the DFT code, 8 runs (80 to 151 atoms): 14 to 25 s each on one H200.", "RPBE single point, with a search for lower electronic states, in the DFT code, 8 runs (80 to 151 atoms): 15 to 35 s each on one H200.", "r²SCAN vibrations in the DFT code, 3 runs (80 to 81 atoms): 19 to 295 s each on one H200.", "search for forms and paths on a learned potential, 2 runs (81 to 151 atoms): 238 to 597 s each on 16 vCPUs (AMD EPYC).", "r²SCAN single points on proposed structures in the DFT code, 2 runs (81 to 151 atoms): 16 s each on one H200.", "r²SCAN relaxation, 5 runs (81 to 151 atoms): 11 to 13 s each on one H200.", "r²SCAN climbing-image elastic band in the DFT code, 2 runs (81 to 151 atoms): 29 to 45 s each on one H200."]}